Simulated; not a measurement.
{"formula": "BiZnO3", "space_group": "R3", "property": "Seebeck coefficient against doping and temperature", "of": {"carriers": "holes"}, "method": {"name": "Boltzmann equation at a constant relaxation time, on r²SCAN's bands with spin–orbit coupling", "program": "The DFT code and BoltzTraP2 26.3.1", "known_error": "In our tests on 18 doped crystals with gaps under 1 eV in r²SCAN, it missed 76 measured coefficients by 24 μV/K in the median, and nine in ten by under 100."}, "notes": ["BoltzTraP2 interpolated the bands from 232 k-points that symmetry leaves distinct, and misses further points near the edges by about 1 meV.", "Each mass is that of one parabolic band with as many holes and the same conductivity or Seebeck coefficient. Those are of the holes alone, and count the undoped crystal's own among them.", "The values without an axis are for grains of all orientations side by side.", "While one sign of carrier conducts, the coefficient depends on how the relaxation time changes with energy, and not on its length. The second set of values has scattering in proportion to the density of states, which in doped crystals missed measurements by more, nearly always falling short, and sometimes had the wrong sign.", "Doping only moves the Fermi level in the static crystal's bands, which is crude at 10²¹ per cm³. Phonon drag and polarons are left out, and whether the crystal can be so doped or so heated isn't calculated.", "The remaining notes are on the crystal's structure and ground state.", "The gap of an oxide of Zn, Cd, In or tetravalent Sn in r²SCAN is often half the real one."], "caution": "Some of these results are doubtful; see the notes after them.", "values": {"net_doping_per_cm3": [1e+18, 1e+19, 1e+20, 1e+21], "seebeck_coefficient_microvolt_per_K": {"300 K": [715, 517, 319, 126], "600 K": [706, 575, 377, 179], "900 K": [-145, 354, 403, 207]}, "seebeck_coefficient_with_scattering_by_density_of_states_microvolt_per_K": {"300 K": [700, 501, 303, 108], "600 K": [331, 553, 360, 164], "900 K": [-438, -145, 398, 232]}, "seebeck_coefficient_by_axis_microvolt_per_K": {"a": {"300 K": [716, 518, 320, 126], "600 K": [714, 575, 377, 180], "900 K": [-102, 381, 404, 208]}, "c": {"300 K": [714, 516, 317, 124], "600 K": [694, 574, 376, 179], "900 K": [-201, 313, 401, 206]}}, "conductivity_over_relaxation_time_1e18_per_ohm_m_s": {"300 K": [0.011, 0.11, 1.1, 11], "600 K": [0.01, 0.096, 0.96, 9.0], "900 K": [0.09, 0.11, 0.8, 7.4]}, "conductivity_over_relaxation_time_by_axis_1e18_per_ohm_m_s": {"a": {"300 K": [0.01, 0.1, 1.0, 9.8], "600 K": [0.0093, 0.089, 0.88, 8.3], "900 K": [0.076, 0.098, 0.73, 6.9]}, "c": {"300 K": [0.013, 0.13, 1.3, 12], "600 K": [0.012, 0.11, 1.1, 10], "900 K": [0.12, 0.13, 0.92, 8.6]}}, "undoped_seebeck_coefficient_microvolt_per_K": {"600 K": -250, "900 K": -214}, "undoped_seebeck_coefficient_with_scattering_by_density_of_states_microvolt_per_K": {"600 K": -651, "900 K": -446}, "undoped_seebeck_coefficient_by_axis_microvolt_per_K": {"a": {"600 K": -203, "900 K": -175}, "c": {"600 K": -311, "900 K": -263}}, "undoped_conductivity_over_relaxation_time_1e18_per_ohm_m_s": {"600 K": 0.0042, "900 K": 0.095}, "undoped_conductivity_over_relaxation_time_by_axis_1e18_per_ohm_m_s": {"a": {"600 K": 0.0036, "900 K": 0.079}, "c": {"600 K": 0.0054, "900 K": 0.13}}, "undoped_carriers_of_each_sign_per_cm3": {"600 K": 1.3e+17, "900 K": 3.3e+18}, "fermi_level_below_the_valence_band_top_eV": {"300 K": [-0.16, -0.1, -0.04, 0.04], "600 K": [-0.37, -0.25, -0.13, 0.01], "900 K": [-0.49, -0.4, -0.23, -0.04]}, "conductivity_mass_in_electron_masses": {"300 K": [2.5, 2.5, 2.5, 2.6], "600 K": [2.9, 2.9, 2.9, 3.1], "900 K": [3.5, 3.5, 3.6, 3.8]}, "seebeck_mass_in_electron_masses": {"300 K": [5.6, 5.6, 5.5, 4.8], "600 K": [4.4, 4.4, 4.3, 4.0], "900 K": [3.7, 3.7, 3.6, 3.4]}, "highest_power_factor_over_relaxation_time_1e10_W_per_m_K2_s": {"300 K": 18, "600 K": 29, "900 K": 32}, "doping_at_that_power_factor_per_cm3": {"300 K": 6e+20, "600 K": 1e+21, "900 K": 1e+21}, "seebeck_coefficient_at_that_power_factor_microvolt_per_K": {"300 K": 172, "600 K": 183, "900 K": 207}, "gap_of_these_bands_eV": 0.81}, "structure": {"cell": {"a": 5.568, "c": 14.167}, "sites": [["Bi", "3a", 0, 0, 0], ["Bi", "3a", 0, 0, 0.2759], ["Zn", "3a", 0, 0, 0.4895], ["Zn", "3a", 0, 0, 0.771], ["O", "9b", 0.0138, 0.3126, 0.8756], ["O", "9b", 0.0292, 0.6181, 0.0458]], "relaxed_in": "r²SCAN", "starting_structure": "a calculated one from the Alexandria database"}, "ground_state": {"method": "r²SCAN", "program": "dft", "energy_above_hull_meV_per_atom": 116, "magnetic_order": "none"}, "notes_on_the_results": {"notes": ["The undoped crystal's own electrons and holes change the coefficient by 10 μV/K or more up to 10¹⁸ per cm³ at 600 K and up to 10¹⁹ at 900 K, and the second set's often at heavier doping and lower temperature too. Those values, of which some even have their sign reversed, hang on the gap, and on giving electrons and holes the same relaxation time. r²SCAN usually makes a gap too narrow. HSE06 gives these bands a gap of 1.46 eV.", "The bands have a gap of 0.81 eV, against a gap of 0.82 eV without spin–orbit coupling.", "Within 0.3 eV of their top, the valence bands have maxima at a point near k = (0.27, −0.17, 1.48) (one valley). Here k is in the reciprocal axes of the conventional cell. Valleys with a barrier of under 15 meV between them count as one.", "The undoped values hang on the gap, and the coefficient above all on the assumption that electrons and holes have the same relaxation time. At 300 K the gap is too wide for the sums to give them.", "The highest power factor is sought among the dopings of 10¹⁷ to 10²¹ per cm³ that give the coefficient the carriers' own sign, and leave the Fermi level within 0.5 eV of the gap. At 900 K it is still rising at one of those limits.", "The remaining notes are on the crystal's structure and ground state.", "Another structure of this formula, one from the Materials Project in space group P2_1/c, lies 21 meV per atom below the crystal."]}, "run_times": {"this_property": ["r²SCAN+SOC single point with band energies, 2 runs (10 atoms, 162 k-points): 17 s (bands at 60 k-points) and 35 s (bands at 212 k-points) on 16 vCPUs (AMD EPYC).", "BoltzTraP2, band interpolation and Boltzmann transport (10 atoms, 8 bands, 232 irreducible k-points): 5 s on 4 vCPUs (AMD EPYC).", "BoltzTraP2, band interpolation and search for valleys (10 atoms, 8 bands, 232 irreducible k-points): 3 s on 4 vCPUs (AMD EPYC).", "Together these used 14 vCPU-minutes."]}}